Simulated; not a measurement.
{"formula": "SiO2", "space_group": "P4_12_12", "property": "Seebeck coefficient against doping and temperature", "of": {"carriers": "electrons"}, "method": {"name": "Boltzmann equation at a constant relaxation time, on r²SCAN's bands with spin–orbit coupling", "program": "The DFT code and BoltzTraP2 26.3.1"}, "notes": ["BoltzTraP2 interpolated the bands from 118 k-points that symmetry leaves distinct, and misses further points near the edges by about 1 meV.", "Each mass is that of one parabolic band with as many electrons and the same conductivity or Seebeck coefficient.", "The values without an axis are for grains of all orientations side by side.", "While one sign of carrier conducts, the coefficient depends on how the relaxation time changes with energy, and not on its length. The second set of values has scattering in proportion to the density of states, which in doped crystals missed measurements by more, nearly always falling short, and sometimes had the wrong sign.", "The highest power factor is sought among the dopings of 10¹⁷ to 10²¹ per cm³ that give the coefficient the carriers' own sign, and leave the Fermi level within 0.5 eV of the gap.", "Doping only moves the Fermi level in the static crystal's bands, which is crude at 10²¹ per cm³. Phonon drag and polarons are left out, and whether the crystal can be so doped or so heated isn't calculated.", "The remaining notes are on the crystal's structure and ground state.", "A real form can lie above another if it is made at high pressure or temperature. DFT can also misrank two forms, as r²SCAN puts rutile above anatase, and hcp Co above bcc.", "The gap in r²SCAN is typically 20 to 30% too narrow, by our tests."], "caution": "Some of these results are doubtful; see the notes after them.", "values": {"net_doping_per_cm3": [1e+18, 1e+19, 1e+20, 1e+21], "seebeck_coefficient_microvolt_per_K": {"300 K": [-413, -222, -73, null], "600 K": [-503, -307, -131, null], "900 K": [-556, -359, -174, null]}, "seebeck_coefficient_with_scattering_by_density_of_states_microvolt_per_K": {"300 K": [-364, -179, -49, null], "600 K": [-456, -262, -95, null], "900 K": [-508, -312, -133, null]}, "seebeck_coefficient_by_axis_microvolt_per_K": {"a": {"300 K": [-413, -222, -73, null], "600 K": [-503, -307, -131, null], "900 K": [-556, -359, -174, null]}, "c": {"300 K": [-413, -222, -73, null], "600 K": [-503, -307, -131, null], "900 K": [-557, -360, -174, null]}}, "conductivity_over_relaxation_time_1e18_per_ohm_m_s": {"300 K": [0.052, 0.52, 5.1, null], "600 K": [0.051, 0.51, 5.0, null], "900 K": [0.05, 0.5, 4.9, null]}, "conductivity_over_relaxation_time_by_axis_1e18_per_ohm_m_s": {"a": {"300 K": [0.052, 0.52, 5.0, null], "600 K": [0.051, 0.51, 5.0, null], "900 K": [0.05, 0.5, 4.9, null]}, "c": {"300 K": [0.053, 0.52, 5.1, null], "600 K": [0.052, 0.52, 5.1, null], "900 K": [0.051, 0.51, 5.0, null]}}, "fermi_level_above_the_conduction_band_bottom_eV": {"300 K": [-0.06, 0.01, 0.14, null], "600 K": [-0.17, -0.05, 0.12, null], "900 K": [-0.31, -0.12, 0.1, null]}, "conductivity_mass_in_electron_masses": {"300 K": [0.54, 0.54, 0.56, null], "600 K": [0.55, 0.55, 0.56, null], "900 K": [0.56, 0.56, 0.57, null]}, "seebeck_mass_in_electron_masses": {"300 K": [0.54, 0.54, 0.54, null], "600 K": [0.54, 0.54, 0.54, null], "900 K": [0.54, 0.54, 0.55, null]}, "highest_power_factor_over_relaxation_time_1e10_W_per_m_K2_s": {"300 K": 3.1, "600 K": 8.6, "900 K": 16}, "doping_at_that_power_factor_per_cm3": {"300 K": 4e+19, "600 K": 1e+20, "900 K": 2e+20}, "seebeck_coefficient_at_that_power_factor_microvolt_per_K": {"300 K": -130, "600 K": -131, "900 K": -132}, "gap_of_these_bands_eV": 6.34}, "structure": {"cell": {"a": 4.984, "c": 6.926}, "sites": [["Si", "4a", 0.1982, 0.1982, 0], ["O", "8b", 0.1081, 0.7616, 0.4309]], "relaxed_in": "r²SCAN", "starting_structure": "a measured one from the Crystallography Open Database"}, "ground_state": {"method": "r²SCAN", "program": "dft", "energy_above_hull_meV_per_atom": 7, "magnetic_order": "none"}, "notes_on_the_results": {"notes": ["The bands have a gap of 6.34 eV, against a gap of 6.34 eV without spin–orbit coupling.", "Within 0.3 eV of their bottom, the conduction bands have minima at Γ (one valley).", "A null Seebeck coefficient at one doping is where the Fermi level would lie over 0.5 eV beyond the gap, which wasn't calculated.", "The remaining notes are on the crystal's structure and ground state.", "The crystal lies 7 meV per atom above another structure of this formula, a measured one (COD 9005017) in space group P3_221."], "on_the_method": {"known_error": "In our only tests with gaps over 1 eV in r²SCAN, on three oxides and TiCoSb, whose gaps reach 2.2 eV, it fell short of all 14 measured coefficients, typically by a third."}}, "run_times": {"this_property": ["r²SCAN+SOC single point with band energies, 3 runs (12 atoms, 64 k-points): from 7 s (bands at 32 k-points) to 21 s (bands at 93 k-points) on 16 vCPUs (AMD EPYC), summing to 37 s.", "BoltzTraP2, band interpolation and Boltzmann transport (12 atoms, 14 bands, 118 irreducible k-points): 7 s on 4 vCPUs (AMD EPYC).", "BoltzTraP2, band interpolation and search for valleys (12 atoms, 14 bands, 118 irreducible k-points): 3 s on 4 vCPUs (AMD EPYC).", "Together these used 11 vCPU-minutes."]}}